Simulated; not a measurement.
{"formula": "RuAsTe", "space_group": "P2_1/c", "property": "surface energy and band edges", "of": {"face": "(0 0 1)", "termination": "Te, with As at 0.21 Å beneath it as cut"}, "method": {"name": "r²SCAN on a slab, with HSE06 for the band edges that are marked so", "program": "dft", "known_error": "In our tests on ten faces, ionisation energies were on average 0.4 eV off in HSE06 and 0.8 in r²SCAN, and up to 1.1 and 1.7 too low (MgO), and seven faces' affinities 0.3 and 0.4 eV off on average, and up to 0.9 and 1.2; the surface energy is untested."}, "notes": ["The band edges given are the crystal's own.", "The surface stress is rough: in our test on one face of a metal, it went from 0.8 to 1.9 N/m with the mesh and the thickness.", "The cut breaks 4.9 Ru–As (2.43 Å), 4.9 Ru–Te (2.68 Å) and 2.5 Ru–Ru (2.97 Å) bonds per nm², for the two new faces together.", "The slab is bare and stoichiometric. A learned potential (PET-OMat) chose its cut and starting positions, from which r²SCAN relaxed it, with its middle held. A reconstruction may have been missed.", "The values leave out spin–orbit coupling."], "caution": "Some of these results are doubtful; see the notes after them.", "structure": {"cell": {"a": 6.396, "b": 6.327, "c": 6.439, "beta": 113.39}, "sites": [["Ru", "4e", 0.215, 0.009, 0.2056], ["As", "4e", 0.1462, 0.1436, 0.8309], ["Te", "4e", 0.344, 0.6247, 0.134]], "relaxed_in": "r²SCAN", "starting_structure": "a calculated one from the Materials Project", "slab": {"atoms": 36, "thickness_A": 17.7, "surface_cell": {"a": 6.33, "b": 6.4, "gamma": 90.0}}}, "values": {"surface_energy_J_per_m2": 1.12, "ionisation_energy_eV": 5.13, "electron_affinity_eV": 4.05, "ionisation_energy_hse06_eV": 5.39, "electron_affinity_hse06_eV": 3.74, "work_function_eV": 4.66, "gap_at_face_eV": 0.0, "tensile_surface_stress_averaged_over_directions_N_per_m": -0.1, "outer_atoms_move_out_from_slab_middle_A": {"Te": -0.02}}, "ground_state": {"method": "r²SCAN", "program": "dft", "energy_above_hull_meV_per_atom": 0, "magnetic_order": "none"}, "notes_on_the_results": {"notes": ["The face has states of its own at the Fermi level. Moments or a larger reconstruction could open a gap and lower the energy.", "The band edges in HSE06 rest on its gap for the crystal, of 1.64 eV. In our tests on eight semiconductors of Ru or Ir, HSE06's gaps were 0.3 eV wider than measured on average, and r²SCAN's were the nearer in six.", "HSE06 was run on a mesh that is coarse for a slab with no gap, so its band edges are less sure.", "The remaining notes are on the crystal's structure and ground state.", "Without spin–orbit coupling, a narrow gap in r²SCAN of a compound of Sb, Te, Hg or Tl can be too wide as well as too narrow."]}, "run_times": {"this_property": ["The learned potential PET-OMat, first guess at the structure, which DFT may not use (12 atoms): 9 s on 4 vCPUs (AMD EPYC).", "The learned potential PET-OMat, screening and relaxations of candidate slabs, 3 runs (at most 128 atoms): from 62 s (1 face) to 2.8 min (14 faces) on 16 vCPUs (AMD EPYC), summing to 4.9 min.", "r²SCAN relaxation in a fixed cell, 2 runs (cell with vacuum, 5 steps): 59 s (24 atoms, 9 k-points) and 99 s (36 atoms, 16 k-points) on 4 vCPUs.", "r²SCAN relaxation in a fixed cell (24 atoms, 9 k-points, cell with vacuum, 6 steps): 12 s on 16 vCPUs (AMD EPYC).", "r²SCAN relaxation in a fixed cell (24 atoms, 36 k-points, cell with vacuum, 6 steps): 4 s on one H100 GPU.", "r²SCAN single point, 3 runs: from 14 s (12 atoms, 150 k-points) to 43 s (24 atoms, 25 k-points, cell with vacuum) on 4 vCPUs, summing to 81 s.", "r²SCAN single point (36 atoms, 25 k-points, cell with vacuum): 24 s on 16 vCPUs (AMD EPYC).", "r²SCAN single point, 2 runs: 3 s (12 atoms, 891 k-points) and 4 s (24 atoms, 81 k-points, cell with vacuum) on one H100 GPU.", "r²SCAN single point with band energies, 2 runs: 11 s (12 atoms, 36 k-points, bands at 1 k-point) and 3.3 min (36 atoms, 25 k-points, bands at 16 k-points, cell with vacuum) on 4 vCPUs.", "HSE06 single point with band energies (12 atoms, 72 k-points, bands at 6 k-points): 39 s on 16 vCPUs (AMD EPYC).", "r²SCAN single point with band energies (12 atoms, 72 k-points, bands at 1 k-point): 15 s on 4 vCPUs (AMD EPYC).", "r²SCAN single point with band energies (36 atoms, 25 k-points, bands at 20 k-points, cell with vacuum): 57 s on 16 vCPUs (AMD EPYC).", "r²SCAN single point, 2 runs (24 atoms, 9 k-points, cell with vacuum): 24 to 27 s each on 4 vCPUs (AMD EPYC).", "r²SCAN single point, 4 runs (cell with vacuum): from 14 s (24 atoms, 16 k-points) to 73 s (36 atoms, 81 k-points) on 16 vCPUs (AMD EPYC), summing to 2.5 min.", "HSE06 single point, 3 runs (24 atoms, cell with vacuum): from 45 s (9 k-points) to 2.1 min (16 k-points) on 16 vCPUs (AMD EPYC), summing to 4.0 min.", "r²SCAN relaxation in a fixed cell, 3 runs (cell with vacuum): from 17 s (24 atoms, 9 k-points, 5 steps) to 62 s (36 atoms, 36 k-points, 4 steps) on 16 vCPUs (AMD EPYC), summing to 2.0 min.", "Together these used 4.8 vCPU-hours and 11 s of an H100.", "These runs were for 3 cuts of its faces together."]}}